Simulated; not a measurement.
{"formula": "CaLaN", "space_group": "P3m1", "property": "Bader charges", "method": {"name": "r²SCAN+rVV10, with Bader's analysis of the density", "program": "our DFT code", "known_error": "In our tests on over 100 crystals, our DFT code's and VASP's mean charges of an element differed by 0.01 e in the median, and by about 0.3 e at most, in perchlorates, where our DFT code's match a calculation with all the electrons."}, "notes": ["A Bader charge is not an oxidation state: in a salt it's usually smaller, and in an alloy it also counts how the atoms share the space.", "Our own script averages the atoms' charges, and gives any maximum of the density on a bond between two like atoms of a non-metal or metalloid to those atoms.", "Electrons between the atoms, as in an electride, count as an atom's unless the density has a maximum there."], "caution": "The crystal's structure or ground state is in some doubt; see the notes after the results.", "structure": {"cell": {"a": 3.606, "c": 6.44}, "sites": [["Ca", "1a", 0, 0, 0], ["La", "1b", "1/3", "2/3", 0.4321], ["N", "1c", "2/3", "1/3", 0.2276]], "relaxed_in": "r²SCAN+rVV10", "starting_structure": "a calculated one from the Alexandria database"}, "values": {"mean_charges_e": {"Ca": 1.24, "La": 0.69, "N": -1.92}, "mean_basin_volumes_Å3": {"Ca": 17.4, "La": 36.8, "N": 18.3}}, "ground_state": {"method": "r²SCAN+rVV10", "program": "our DFT code", "energy_above_hull_meV_per_atom": 106, "magnetic_order": "none"}, "notes_on_the_results": {"notes": ["The remaining notes are on the crystal's structure and ground state.", "Another structure of this formula, one from Alexandria in space group P4/nmm, lies 49 meV per atom below the crystal."]}, "run_times": {"this_property": ["Our DFT code, r²SCAN+rVV10 single point with Bader charges (3 atoms, 3,564 k-points): 31 s on 4 vCPUs (Intel Xeon)."]}}